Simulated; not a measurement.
{"formula": "SmCuTeS", "space_group": "Pbca", "property": "relaxed structure and formation energy", "method": {"name": "r²SCAN", "program": "our DFT code", "known_error": "On compounds of trivalent lanthanides with 4f in the core in our tests, it missed measured volumes by 1.5% and five formation enthalpies by 0.1 eV per atom on average. Its competing phases and elements may have used any of our builds. Put on one zero, their energies agreed within 0.13 meV per atom in nine of ten, but about one magnetic run in fifty ended in another state."}, "notes": ["A learned potential took the relaxation's first steps, and DFT finished it. No distortion of lower symmetry was looked for, except any that an order of spins or orbitals brings, so the crystal may be unstable against one.", "The values with spin–orbit coupling rest on a further run, with no atom moved. All the others leave it out. In our tests on six compounds, our DFT code and VASP differed by 0.01 eV per atom on average in the coupling's effect on the formation energy.", "The hull is built from a list of measured and predicted phases of these elements, in the same method. Most of those were relaxed by a learned potential and then loosely by DFT, which in a few left the potential's cell as it was.", "Sm is calculated as trivalent, with its 4f electrons held in the core, so their moment and levels are left out. Its PAW file is pslibrary's, regenerated with an added f projector that was set by agreement with VASP.", "Holding 4f in the core leaves false steps in formation energy from one lanthanide to the next. The energy above the hull mostly cancels these steps. A frozen 4f shell overstates the lanthanides' contraction. In our r²SCAN tests against measured cells, insulators' volumes were typically 2% too large with Pr or Nd and 1 to 2% too small with Dy to Tm, against 0.5% too large with Y, La or Lu. Sm's empty 4f level may really lie below the conduction band, and narrow the gap.", "r²SCAN puts Cu's and Ag's filled d levels too high, so such a compound's gap is typically 0.6 to 1.1 eV too narrow, and can close.", "With spin–orbit coupling a gap in r²SCAN is usually too narrow, unless the bands are inverted, so it needn't be nearer the real one than the gap without.", "Its values with spin–orbit coupling are our DFT code's without it, plus the changes that VASP finds in r²SCAN, since our DFT code can't add it with our PAW files that hold 4f electrons in the core."], "caution": "Some of these results are doubtful; see the notes after them.", "values": {"formation_energy_eV_per_atom": -1.402, "energy_above_hull_meV_per_atom": 0, "band_gap_eV": 0.25, "gap_is_direct": true, "least_direct_gap_eV": 0.25, "density_g_per_cm3": 6.82, "volume_Å3_per_atom": 22.72, "magnetic_order_without_4f_moments": "none", "formation_energy_with_spin_orbit_eV_per_atom": -1.392, "band_gap_with_spin_orbit_eV": 0.12, "least_direct_gap_with_spin_orbit_eV": 0.12, "dimensions_of_bonding": 3, "is_polar": false, "nearest_neighbours_Å": {"Cu–S": 2.29, "Cu–Te": 2.58, "Sm–S": 2.82}, "neighbours": {"Sm": "4 S at 2.82 to 2.90 Å, 3 Te (1 at 3.19, 1 at 3.20 and 1 at 3.50 Å) and 3 Cu (1 at 3.31, 1 at 3.37 and 1 at 3.49 Å) [1 more Te at 3.95 Å]", "Cu": "1 S at 2.29 Å, 3 Te (1 at 2.58, 1 at 2.60 and 1 at 2.61 Å) and 2 Sm at 3.31 and 3.37 Å [CuSTe₃ tetrahedron, angles 101 to 115°]", "Te": "3 Cu (1 at 2.58, 1 at 2.60 and 1 at 2.61 Å) and 3 Sm (1 at 3.19, 1 at 3.20 and 1 at 3.50 Å)", "S": "1 Cu at 2.29 Å and 4 Sm at 2.82 to 2.90 Å"}, "shortest_distances_of_other_pairs_Å": {"Cu–Cu": 3.93}, "lowest_mixture_of_other_formulas": [{"formula": "Sm2TeS2", "space_group": "P-3m1", "share_of_atoms": 0.625, "formation_energy_eV_per_atom": -2.184, "structure_is_by_analogy": true}, {"formula": "Cu7Te4", "space_group": "P-3m1", "share_of_atoms": 0.344, "formation_energy_eV_per_atom": -0.081, "structure_is_from": "OQMD"}, {"formula": "Cu", "share_of_atoms": 0.031}], "energy_above_that_mixture_meV_per_atom": -10}, "measured": ["Measured at 153 K: a = 7.519 Å, b = 12.637 Å and c = 7.529 Å (Huang and Ibers, Inorganic Chemistry, 1999; COD 4322570). The relaxed volume is 1.6% larger. In the measured cell, the relaxed fractional coordinates put every atom within 0.07 Å of its measured place.", "Measured: volume 22.36 Å³/atom (153 K, diffraction)."], "structure": {"cell": {"a": 7.576, "b": 12.706, "c": 7.554}, "sites": [["Sm", "8c", 0.2408, 0.0678, 0.0226], ["Cu", "8c", 0.0698, 0.2076, 0.6634], ["Te", "8c", 0.2253, 0.6956, 0.3865], ["S", "8c", 0.0023, 0.0382, 0.7401]], "relaxed_in": "r²SCAN", "before_relaxation": {"source": "a measured one from the Crystallography Open Database", "space_group": "Pbca", "cell": {"a": 7.519, "b": 12.637, "c": 7.529}, "sites": [["Sm", "8c", 0.2413, 0.0687, 0.0245], ["Cu", "8c", 0.0714, 0.2102, 0.6701], ["Te", "8c", 0.222, 0.6922, 0.3921], ["S", "8c", 0.0013, 0.0381, 0.7412]]}}, "notes_on_the_results": {"notes": ["With a gap as narrow as this crystal's, r²SCAN can put the wrong valley lowest, as it does in Ge.", "Through its 3 Te and 4 S, Sm shares faces with 2 Sm, edges with 2 Sm and 4 Cu, and corners with 8 Sm and 5 Cu. Through its 3 Te and 1 S, Cu shares edges with 4 Sm, and corners with 5 Sm and 6 Cu (Cu–Te–Cu 98 to 127°).", "The formation energy is relative to rhombohedral Sm, fcc Cu, trigonal Te and orthorhombic S₈.", "Learned potentials relaxed some other structures of this formula and put them higher, and DFT didn't calculate them, so one may still be lower. The nearest is in space group P2_1/c, and is estimated to lie about 10 meV per atom higher.", "The relaxed crystal is itself among the listed phases, one from the Materials Project, and the Materials Project or the COD lists a sample in its space group.", "No moments survive from a start with parallel spins.", "The band gap is direct, at Γ.", "In VASP's r²SCAN, the gap with spin–orbit coupling is 0.12 eV, against 0.25 eV without it. Its band edges weren't searched for again with spin–orbit coupling, so its gap with that may be too wide. Its two gaps alone don't show whether spin–orbit coupling has inverted the bands."]}, "run_times": {"relaxation_and_ground_state": ["The learned potential PET-OMat, first guess at the structure, which DFT may not use (32 atoms): 13 s on 4 vCPUs (AMD EPYC).", "Our DFT code, r²SCAN single point, 4 runs (32 atoms): from 13 s (18 k-points, spin-polarised, light settings) to 27 s (64 k-points) on 16 vCPUs (AMD EPYC), summing to 77 s.", "Our DFT code, r²SCAN single point (32 atoms, 18 k-points, light settings): 20 s on 4 vCPUs (AMD EPYC).", "Our DFT code, r²SCAN relaxation (32 atoms, 36 k-points, 6 steps): 29 s on 16 vCPUs (AMD EPYC).", "Our DFT code, r²SCAN single point with band energies, 2 runs (32 atoms, 36 k-points): 13 s (bands at 4 k-points) and 26 s (bands at 66 k-points) on 16 vCPUs (AMD EPYC)."]}}